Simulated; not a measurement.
{"material": "In₀.₂₅Ga₀.₇₅N/GaN on GaN(0001)", "family": "junctions of wurtzite nitrides and oxides", "design": {"substrate": "GaN", "face": "0001", "first": "In0.25Ga0.75N", "second": "GaN"}, "junction": "In₀.₂₅Ga₀.₇₅N/GaN on GaN(0001)", "substrate": "GaN", "face": "0001", "method": "VASP. Each layer is strained to the substrate's lattice and relaxed in r²SCAN+rVV10. Its band edges are HSE06's, plus the shift that spin–orbit coupling gives the valence edge in r²SCAN. A superlattice of the two, relaxed in r²SCAN, lines them up. An alloy's conduction edge is the centre of its lowest unfolded valley.", "check_against_measurements": {"summary": "Against ten measured wurtzite junctions, all with GaN or ZnO as one side, changes in the barrier for holes were worse than predicting none. That comes from ScAlN on GaN, which missed a second-hand value (Jin et al., 2020, as quoted by Lonergan et al., 2026) by 0.79 eV. Our DFT code gives the same barrier within 0.01, and the cause is unchecked. Scandium was left out of these rules after that was seen. The other nine missed by 0.07 on average, where their measured barriers average only 0.11 and none is over 0.25, so they miss the bar too. Of four barriers for electrons, two came out at about half the measured value, and one at over twice it. Larger barriers are unchecked, and the gaps weren't scored.", "properties": {"barrier for electrons": {"bar": "missed, with only four measured junctions against the six needed, which were 0.18 eV off on barriers that average 0.33", "least_change_taken_as_resolved": "0.35 eV"}, "barrier for holes": {"bar": "missed, with an error in a change of 0.25 eV, or 0.09 without one junction with scandium, where predicting no change has 0.17 and the bar is half of that", "least_change_taken_as_resolved": "0.35 eV"}}, "failed": {"barrier for holes, counting one junction with scandium, which was then left out of the family": "an error in a change of 0.25 eV, against a bar of 0.09 and 0.17 for predicting no change"}}, "limits": "The atoms are at rest and the interfaces abrupt. Each layer is taken as coherent and uniform, whether or not it could be grown so. This method's gaps are mostly too small, by up to about 0.3 eV in cubic III–V compounds, 0.5 in cubic II–VI ones and 0.9 in ZnO, so it can close a narrow gap that is really open. On this polar face the layers' polarisation gives them fields. The barriers are the steps at the interfaces, without those. An alloy's small cell can split its top valence bands without any strain, which lifts its valence edge. The small cell also mixes the valleys, so the conduction edge can lie 0.3 eV above the cell's lowest level, and is then uncertain by about 0.1. The line-up is the mean over two cuts of the alloy's cell, of which the first is shown.", "definition": "A barrier is the step in energy that a carrier meets in passing from the first layer into the second, as the mean of the superlattice's two interfaces. For electrons it is the second layer's conduction edge less the first's, and for holes the first layer's valence edge less the second's.", "barriers_eV": {"HSE06": {"electrons": 0.656, "holes": 0.277}, "HSE06 with spin–orbit coupling": {"electrons": 0.656, "holes": 0.271}}, "alignment_as_calculated": "of type I, with both carriers in the first layer, though its smaller barrier is near enough to zero for the method's error to change the type", "fields_along_0001_in_the_superlattices_layers_MV_per_cm": [-2.4, 3.0], "first_layer": {"material": "In0.25Ga0.75N", "cell": "one special quasirandom structure of 32 atoms", "unstrained_a_by_Vegards_law_A": 3.272, "mean_strain_in_plane_percent": -2.75, "strain_along_growth_axis_percent": 1.76, "mean_tensile_stress_in_plane_GPa": -11.3, "mean_bond_lengths_A": {"Ga–N": 1.941, "In–N": 2.091}, "band_gap_eV": {"HSE06": 2.291, "HSE06 with spin–orbit coupling": 2.295}, "HSE06_valleys_above_conduction_edge_eV": {"Γ": [0.0], "U": [2.46, 2.48, 2.5], "K": [3.32], "M": [3.79, 3.77, 3.75]}, "r2SCAN_splitting_of_top_two_valence_bands_by_strain_and_the_cells_low_symmetry_eV": 0.06, "structure_before_relaxing": {"cell_A": [[6.364, 0.0, 0.0], [-3.182, 5.511, 0.0], [0.0, 0.0, 10.807]], "symbols": ["In", "N", "Ga", "N", "Ga", "N", "Ga", "N", "Ga", "N", "In", "N", "Ga", "N", "Ga", "N", "Ga", "N", "Ga", "N", "In", "N", "Ga", "N", "Ga", "N", "Ga", "N", "In", "N", "Ga", "N"], "positions_A": [[0.0, 1.837, 1.351], [0.0, 1.837, 3.377], [1.591, 0.919, 4.053], [1.591, 0.919, 0.675], [0.0, 1.837, 6.755], [0.0, 1.837, 8.781], [1.591, 0.919, 9.456], [1.591, 0.919, 6.079], [-1.591, 4.593, 1.351], [-1.591, 4.593, 3.377], [0.0, 3.674, 4.053], [0.0, 3.674, 0.675], [-1.591, 4.593, 6.755], [-1.591, 4.593, 8.781], [0.0, 3.674, 9.456], [0.0, 3.674, 6.079], [3.182, 1.837, 1.351], [3.182, 1.837, 3.377], [4.773, 0.919, 4.053], [4.773, 0.919, 0.675], [3.182, 1.837, 6.755], [3.182, 1.837, 8.781], [4.773, 0.919, 9.456], [4.773, 0.919, 6.079], [1.591, 4.593, 1.351], [1.591, 4.593, 3.377], [3.182, 3.674, 4.053], [3.182, 3.674, 0.675], [1.591, 4.593, 6.755], [1.591, 4.593, 8.781], [3.182, 3.674, 9.456], [3.182, 3.674, 6.079]]}, "structure_after_relaxing": {"cell_A": [[6.364, 0.0, 0.0], [-3.182, 5.511, 0.0], [0.0, 0.0, 10.816]], "symbols": ["In", "N", "Ga", "N", "Ga", "N", "Ga", "N", "Ga", "N", "In", "N", "Ga", "N", "Ga", "N", "Ga", "N", "Ga", "N", "In", "N", "Ga", "N", "Ga", "N", "Ga", "N", "In", "N", "Ga", "N"], "positions_A": [[0.011, 1.839, 1.371], [0.015, 1.752, 3.454], [1.587, 0.896, 4.066], [1.681, 0.868, 0.589], [-0.005, 1.801, 6.788], [-0.013, 1.817, 8.795], [1.587, 0.901, 9.476], [1.512, 0.854, 6.037], [-1.591, 4.611, 1.321], [-1.661, 4.658, 3.257], [-0.009, 3.709, 4.134], [-0.014, 3.78, 0.599], [-1.618, 4.591, 6.794], [-1.625, 4.585, 8.777], [-0.028, 3.674, 9.468], [-0.079, 3.624, 6.241], [3.17, 1.821, 1.355], [3.172, 1.826, 3.349], [4.78, 0.911, 4.021], [4.679, 0.882, 0.64], [3.192, 1.852, 6.786], [3.179, 1.849, 8.911], [4.761, 0.922, 9.535], [4.866, 0.959, 5.95], [1.581, 4.603, 1.314], [1.665, 4.644, 3.268], [3.195, 3.693, 3.955], [3.185, 3.666, 0.703], [1.65, 4.601, 6.854], [1.603, 4.588, 8.963], [3.192, 3.671, 9.57], [3.291, 3.734, 5.893]]}}, "second_layer": {"material": "GaN", "cell": "four atoms", "unstrained_a_by_Vegards_law_A": 3.182, "mean_strain_in_plane_percent": 0.0, "strain_along_growth_axis_percent": -0.0, "mean_tensile_stress_in_plane_GPa": 0.0, "mean_bond_lengths_A": {"Ga–N": 1.947}, "band_gap_eV": {"HSE06": 3.224, "HSE06 with spin–orbit coupling": 3.223}, "HSE06_valleys_above_conduction_edge_eV": {"Γ": [-0.0], "U": [2.18, 2.18, 2.18], "K": [3.11], "M": [3.15, 3.15, 3.15]}, "r2SCAN_splitting_of_top_two_valence_bands_eV": 0.004, "structure_before_relaxing": {"cell_A": [[3.182, 0.0, 0.0], [-1.591, 2.756, 0.0], [0.0, 0.0, 5.181]], "symbols": ["Ga", "N", "Ga", "N"], "positions_A": [[0.0, 1.837, 1.295], [0.0, 1.837, 3.238], [1.591, 0.919, 3.886], [1.591, 0.919, 0.648]]}, "structure_after_relaxing": {"cell_A": [[3.182, 0.0, 0.0], [-1.591, 2.756, 0.0], [0.0, 0.0, 5.181]], "symbols": ["Ga", "N", "Ga", "N"], "positions_A": [[0.0, 1.837, 1.291], [0.0, 1.837, 3.243], [1.591, 0.919, 3.881], [1.591, 0.919, 0.652]]}}, "superlattice_before_relaxing": {"cell_A": [[6.364, 0.0, 0.0], [-3.182, 5.511, 0.0], [0.0, 0.0, 31.766]], "symbols": ["In", "N", "Ga", "N", "Ga", "N", "Ga", "N", "Ga", "N", "In", "N", "Ga", "N", "Ga", "N", "Ga", "N", "Ga", "N", "In", "N", "Ga", "N", "Ga", "N", "Ga", "N", "In", "N", "Ga", "N", "In", "N", "Ga", "N", "Ga", "N", "In", "N", "Ga", "N", "Ga", "N", "Ga", "N", "Ga", "N", "Ga", "N", "Ga", "N", "Ga", "N", "Ga", "N", "Ga", "N", "Ga", "N", "Ga", "N", "Ga", "N", "Ga", "N", "Ga", "N", "Ga", "N", "Ga", "N", "Ga", "N", "Ga", "N", "Ga", "N", "Ga", "N", "Ga", "N", "Ga", "N", "Ga", "N", "Ga", "N", "Ga", "N", "Ga", "N", "Ga", "N", "Ga", "N"], "positions_A": [[0.011, 1.839, 1.371], [0.015, 1.752, 3.454], [1.587, 0.896, 4.066], [1.681, 0.868, 0.589], [-0.005, 1.801, 6.788], [-0.013, 1.817, 8.795], [1.587, 0.901, 9.476], [1.512, 0.854, 6.037], [-1.591, 4.611, 1.321], [-1.661, 4.658, 3.257], [-0.009, 3.709, 4.134], [-0.014, 3.78, 0.599], [-1.618, 4.591, 6.794], [-1.625, 4.585, 8.777], [-0.028, 3.674, 9.468], [-0.079, 3.624, 6.241], [3.17, 1.821, 1.355], [3.172, 1.826, 3.349], [4.78, 0.911, 4.021], [4.679, 0.882, 0.64], [3.192, 1.852, 6.786], [3.179, 1.849, 8.911], [4.761, 0.922, 9.535], [4.866, 0.959, 5.95], [1.581, 4.603, 1.314], [1.665, 4.644, 3.268], [3.195, 3.693, 3.955], [3.185, 3.666, 0.703], [1.65, 4.601, 6.854], [1.603, 4.588, 8.963], [3.192, 3.671, 9.57], [3.291, 3.734, 5.893], [0.011, 1.839, 12.187], [0.015, 1.752, 14.27], [1.587, 0.896, 14.882], [1.681, 0.868, 11.405], [-1.591, 4.611, 12.136], [-1.661, 4.658, 14.072], [-0.009, 3.709, 14.949], [-0.014, 3.78, 11.415], [3.17, 1.821, 12.17], [3.172, 1.826, 14.164], [4.78, 0.911, 14.837], [4.679, 0.882, 11.455], [1.581, 4.603, 12.129], [1.665, 4.644, 14.083], [3.195, 3.693, 14.771], [3.185, 3.666, 11.519], [0.0, 1.837, 17.514], [-0.0, 1.837, 19.466], [1.591, 0.919, 20.104], [1.591, 0.919, 16.876], [0.0, 1.837, 22.695], [-0.0, 1.837, 24.647], [1.591, 0.919, 25.285], [1.591, 0.919, 22.056], [0.0, 1.837, 27.876], [-0.0, 1.837, 29.828], [1.591, 0.919, 30.466], [1.591, 0.919, 27.237], [-1.591, 4.593, 17.514], [-1.591, 4.593, 19.466], [-0.0, 3.674, 20.104], [0.0, 3.674, 16.876], [-1.591, 4.593, 22.695], [-1.591, 4.593, 24.647], [-0.0, 3.674, 25.285], [0.0, 3.674, 22.056], [-1.591, 4.593, 27.876], [-1.591, 4.593, 29.828], [-0.0, 3.674, 30.466], [0.0, 3.674, 27.237], [3.182, 1.837, 17.514], [3.182, 1.837, 19.466], [4.773, 0.919, 20.104], [4.773, 0.919, 16.876], [3.182, 1.837, 22.695], [3.182, 1.837, 24.647], [4.773, 0.919, 25.285], [4.773, 0.919, 22.056], [3.182, 1.837, 27.876], [3.182, 1.837, 29.828], [4.773, 0.919, 30.466], [4.773, 0.919, 27.237], [1.591, 4.593, 17.514], [1.591, 4.593, 19.466], [3.182, 3.674, 20.104], [3.182, 3.674, 16.876], [1.591, 4.593, 22.695], [1.591, 4.593, 24.647], [3.182, 3.674, 25.285], [3.182, 3.674, 22.056], [1.591, 4.593, 27.876], [1.591, 4.593, 29.828], [3.182, 3.674, 30.466], [3.182, 3.674, 27.237]]}, "superlattice_after_relaxing": {"cell_A": [[6.364, 0.0, 0.0], [-3.182, 5.511, 0.0], [0.0, 0.0, 31.766]], "symbols": ["In", "N", "Ga", "N", "Ga", "N", "Ga", "N", "Ga", "N", "In", "N", "Ga", "N", "Ga", "N", "Ga", "N", "Ga", "N", "In", "N", "Ga", "N", "Ga", "N", "Ga", "N", "In", "N", "Ga", "N", "In", "N", "Ga", "N", "Ga", "N", "In", "N", "Ga", "N", "Ga", "N", "Ga", "N", "Ga", "N", "Ga", "N", "Ga", "N", "Ga", "N", "Ga", "N", "Ga", "N", "Ga", "N", "Ga", "N", "Ga", "N", "Ga", "N", "Ga", "N", "Ga", "N", "Ga", "N", "Ga", "N", "Ga", "N", "Ga", "N", "Ga", "N", "Ga", "N", "Ga", "N", "Ga", "N", "Ga", "N", "Ga", "N", "Ga", "N", "Ga", "N", "Ga", "N"], "positions_A": [[0.014, 1.845, 1.365], [0.022, 1.761, 3.456], [1.594, 0.904, 4.064], [1.701, 0.886, 0.616], [0.001, 1.807, 6.791], [-0.013, 1.817, 8.805], [1.585, 0.898, 9.483], [1.514, 0.857, 6.043], [-1.583, 4.623, 1.32], [-1.657, 4.666, 3.263], [-0.002, 3.719, 4.129], [0.01, 3.799, 0.64], [-1.614, 4.594, 6.797], [-1.624, 4.584, 8.786], [-0.03, 3.671, 9.477], [-0.077, 3.627, 6.242], [3.187, 1.838, 1.362], [3.184, 1.837, 3.361], [4.79, 0.924, 4.032], [4.683, 0.886, 0.629], [3.194, 1.854, 6.788], [3.176, 1.844, 8.918], [4.76, 0.92, 9.534], [4.871, 0.964, 5.964], [1.602, 4.619, 1.332], [1.679, 4.657, 3.286], [3.205, 3.702, 3.967], [3.19, 3.679, 0.689], [1.649, 4.603, 6.856], [1.598, 4.585, 8.97], [3.191, 3.668, 9.564], [3.294, 3.738, 5.909], [-0.001, 1.823, 12.198], [-0.008, 1.73, 14.293], [1.593, 0.896, 14.869], [1.673, 0.859, 11.42], [-1.605, 4.6, 12.146], [-1.69, 4.646, 14.092], [-0.008, 3.707, 14.903], [-0.023, 3.769, 11.435], [3.167, 1.818, 12.165], [3.169, 1.824, 14.159], [4.751, 0.894, 14.858], [4.672, 0.874, 11.455], [1.58, 4.596, 12.122], [1.67, 4.642, 14.078], [3.17, 3.676, 14.802], [3.179, 3.659, 11.516], [-0.008, 1.798, 17.501], [-0.005, 1.813, 19.452], [1.588, 0.91, 20.101], [1.593, 0.893, 16.83], [-0.002, 1.835, 22.689], [0.001, 1.84, 24.637], [1.59, 0.922, 25.285], [1.591, 0.916, 22.047], [0.002, 1.848, 27.889], [0.005, 1.852, 29.849], [1.616, 0.928, 30.455], [1.591, 0.929, 27.234], [-1.619, 4.583, 17.525], [-1.607, 4.585, 19.467], [-0.004, 3.66, 20.081], [-0.006, 3.664, 17.007], [-1.59, 4.588, 22.688], [-1.588, 4.596, 24.637], [0.001, 3.676, 25.285], [-0.002, 3.668, 22.036], [-1.591, 4.6, 27.873], [-1.592, 4.601, 29.819], [0.007, 3.706, 30.47], [0.003, 3.682, 27.234], [3.175, 1.827, 17.477], [3.177, 1.829, 19.436], [4.766, 0.91, 20.102], [4.756, 0.893, 16.825], [3.18, 1.832, 22.699], [3.182, 1.838, 24.644], [4.776, 0.922, 25.284], [4.768, 0.916, 22.048], [3.186, 1.852, 27.867], [3.189, 1.861, 29.808], [4.76, 0.927, 30.464], [4.779, 0.928, 27.233], [1.606, 4.584, 17.525], [1.599, 4.585, 19.467], [3.178, 3.659, 20.112], [3.175, 3.664, 16.79], [1.585, 4.588, 22.689], [1.589, 4.596, 24.636], [3.183, 3.679, 25.276], [3.18, 3.667, 22.055], [1.598, 4.601, 27.874], [1.605, 4.603, 29.82], [3.188, 3.684, 30.487], [3.185, 3.686, 27.221]]}, "run_times": ["r²SCAN+rVV10 relaxation of a strained layer in VASP, 2 runs (4 to 32 atoms): 84 to 1,877 s each on 16 vCPUs (Intel Xeon).", "r²SCAN and HSE06 levels of a strained layer in VASP, 2 runs (4 to 32 atoms): 319 to 3,536 s each on 16 vCPUs (AMD EPYC).", "r²SCAN levels of a strained layer, without and with spin–orbit coupling, in VASP, 2 runs (4 to 32 atoms): 88 to 1,891 s each on 16 vCPUs (AMD EPYC).", "r²SCAN relaxation of the superlattice in VASP, 2 runs (96 atoms): 2,624 to 4,387 s each on 60 vCPUs (Intel Xeon)."]}